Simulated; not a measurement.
{"formula": "AlPO4", "space_group": "C2", "property": "effective masses", "method": {"name": "r²SCAN without spin–orbit coupling or phonons, as the bare bands' conductivity masses, averaged over each edge's carriers at 300 K", "program": "The DFT code and BoltzTraP2 26.3.1", "known_error": "We have no test on bands as narrow as its holes', whose masses depend strongly on the functional, and whose real carriers often hop as small polarons, while in our tests the electrons' masses of 12 semiconductors were 8% off HSE06's."}, "notes": ["A carrier's mass is the harmonic mean over directions.", "The distance to the next band is the least at one k-point, among the states within 0.1 eV of the edge.", "A density-of-states mass gives the effective density of states at 300 K, and can lie under the conductivity mass where a band isn't parabolic.", "Coordinates of k are in the reciprocal axes of the conventional cell.", "The remaining notes are on the crystal's structure and ground state.", "A real form can lie above another if it is made at high pressure or temperature. DFT can also misrank two forms, as r²SCAN puts rutile above anatase, and hcp Co above bcc.", "The gap in r²SCAN is typically 20 to 30% too narrow, by our tests."], "caution": "The crystal's structure or ground state is in some doubt; see the notes after the results.", "values": {"electron_mass_mₑ": 0.59, "electron_masses_by_direction_mₑ": {"along b": 0.58, "across that direction": 0.6}, "electron_density_of_states_mass_mₑ": 0.59, "effective_density_of_conduction_states_at_300_K_per_cm3": 1.1e+19, "conduction_bottom_at": "Γ", "distance_to_the_next_conduction_band_eV": 0.62, "hole_mass_mₑ": 19, "hole_masses_by_direction_mₑ": {"at 5° from the normal to the bc plane": 13, "along b": 22, "at 5° from c": 31}, "hole_density_of_states_mass_mₑ": 12, "effective_density_of_valence_states_at_300_K_per_cm3": 1e+21, "valence_top_at": "zone-boundary point k = (1, 0, 0)", "distance_to_the_next_valence_band_eV": 0.0}, "structure": {"cell": {"a": 16.654, "b": 5.137, "c": 13.597, "beta": 91.37}, "sites": [["Al", "4c", 0.0494, 0, 0.2313], ["Al", "4c", 0.1481, 0.6058, 0.5367], ["Al", "4c", 0.168, 0.4881, 0.9146], ["P", "4c", 0.054, 0.4998, 0.7307], ["P", "4c", 0.1458, 0.9886, 0.0388], ["P", "4c", 0.165, 0.1054, 0.4127], ["O", "4c", 0.014, 0.6831, 0.2419], ["O", "4c", 0.0262, 0.2185, 0.7412], ["O", "4c", 0.0769, 0.5488, 0.6245], ["O", "4c", 0.0806, 0.0503, 0.1117], ["O", "4c", 0.1321, 0.9152, 0.4884], ["O", "4c", 0.1274, 0.5463, 0.7981], ["O", "4c", 0.1335, 0.7125, 0.9997], ["O", "4c", 0.1315, 0.0431, 0.3105], ["O", "4c", 0.1398, 0.1786, 0.9524], ["O", "4c", 0.1401, 0.3811, 0.441], ["O", "4c", 0.2281, 0.013, 0.0907], ["O", "4c", 0.2437, 0.5829, 0.5902]], "relaxed_in": "r²SCAN", "starting_structure": "a calculated one from the Materials Project"}, "ground_state": {"method": "r²SCAN", "program": "dft", "energy_above_hull_meV_per_atom": 14, "magnetic_order": "none"}, "notes_on_the_results": {"notes": ["The remaining notes are on the crystal's structure and ground state.", "The crystal lies 14 meV per atom above another structure of this formula, a measured one (COD 9010367) in space group P3_121."]}, "run_times": {"this_property": ["r²SCAN single point with band energies, 6 runs (36 atoms, 24 k-points): from 23 s (bands at 34 k-points) to 1.8 min (bands at 320 k-points) on 16 vCPUs (AMD EPYC), summing to 6.2 min.", "BoltzTraP2, band interpolation and Boltzmann transport (36 atoms, 13 bands, 402 irreducible k-points): 16 s on 4 vCPUs (AMD EPYC).", "Together these used 1.7 vCPU-hours."]}}